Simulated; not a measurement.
{"material": "amorphous SiO₂/largely crystalline HfO₂ with an oxide layer of 50% Ba and 50% Mg, at 10.9×10¹⁴ cations/cm²", "family": "thinner and thicker dipole layers between amorphous silica and largely crystalline hafnia", "design": {"dopant": "Ba", "codopant": "Mg", "share": 50, "cations": 12}, "added_cations_1e14_per_cm2": {"Ba": 5.44, "Mg": 5.44}, "method": "Learned potentials made this structure. NEP89 quenched the two films, and PET-MAD relaxed them, and then, with every mass set to 25 u, melted the middle of the stack at 5000 K, held it at 3200 K for 4.5 ps, cooled it to 1400 K in 9 ps and then to 100 K, and relaxed it. r²SCAN at 500 eV (PAW, Γ point, dipole correction) then relaxed it for up to 12 steps, towards 0.12 eV/Å. Atoms tagged 0 stayed where the potentials put them, and those tagged 2 moved as one body. The undoped stacks' and crystalline oxides' values were calculated beforehand in the DFT code, with the same PAW files. A threshold shift is the vacuum step of a blank, which is the same stack with a layer of HfO₂, less this stack's. The blank's layer has as many cations as this one. What HSE06 adds to the blank is taken from a blank with eight. No cell was tested for whether bonds still join the silica to the hafnia.", "check_against_measurements": "At this dose the method failed its check. With La, Al and Y, mean shifts from the blank were 0.37 V off, where predicting no shift gives 0.29, though the three came out in the measured order. From the stack with no layer, which wasn't the check's zero, they were 0.20 V off. The measured values were interpolated or scaled from other doses, and the other elements and quantities are unchecked at this one. No measured shift was compared for Ba. Measured with Mg alone, in other stacks: −0.2 V (Ritzenthaler et al., ICICDT 2015) and −0.5 V (Sato et al., VLSI Symposium 2008), both at unknown doses.", "limits": "There is no silicon channel, gate metal or fixed charge, and the layer was put at the interface by hand. The potentials have no explicit long-range electrostatics. PET-MAD's energies favour large dipoles more than r²SCAN's do, so it probably exaggerates differences between layers. The slab's free faces can set its gap. The melt's height is fixed by an assumed volume for each oxide, which the added thickness mostly repeats.", "note": "This is one small glass. Its step scatters from glass to glass by 0.6 to 1.2 V, depending on the layer, so only the mean of many is a prediction. A state's shares are as the DFT code divides it among the atoms, and another division would give other shares.", "zero_of_the_shifts": "The blank only adds HfO₂ to HfO₂, which should shift nothing, yet its vacuum step lies 0.41 ± 0.05 V from that of the stack with no layer, for an unknown cause. So the zero of these shifts is unsure by about that much, and those from the blank were mostly more negative than the measured ones.", "threshold_shift_of_all_cells_V": {"mean": -1.386, "standard_error": 0.094, "cells": 127, "mean_from_the_stack_with_no_layer": -0.976}, "r2SCAN": {"vacuum_step_hafnia_less_silica_eV": 0.017, "slab_gap_eV": 3.771, "highest_filled_state_shares": {"O": 0.95, "Si": 0.0, "Hf": 0.04, "Mg": 0.0, "Ba": 0.01}, "lowest_empty_state_shares": {"O": 0.54, "Si": 0.05, "Hf": 0.03, "Mg": 0.12, "Ba": 0.27}, "threshold_shift_V": -1.101, "largest_force_left_eV_per_angstrom": 0.106, "dopants": {"Ba": {"effective_coordination_number": 5.56, "oxygen_bond_angstrom": 2.734, "share_of_its_oxygens_on_Si": 0.45, "share_of_its_oxygens_on_Hf": 0.55}, "Mg": {"effective_coordination_number": 3.9, "oxygen_bond_angstrom": 1.995, "share_of_its_oxygens_on_Si": 0.35, "share_of_its_oxygens_on_Hf": 0.55}}, "Si_O_Si_bridges": 44, "oxygens_on_one_Si": 8, "O_O_bonds": 0}, "structure_from_the_learned_potentials": {"cell_angstrom": [10.5, 10.5, 30.0], "elements": "O O O Si O O Si O O Si Si Si O O Si Si O Si O Si O Si Si Si O O Si O Si O O O Si Si O O Si O O Si O O Si O O O O O O O O O O Si O Si Si O O Si O O O O O O O O Si O O O O O O O Hf Hf Hf Hf Hf Hf O Hf O Hf O O O O Hf O Hf O O O Hf O O Hf O O O O O O Hf Hf O O O O Hf Hf O O O O O O O O O O Hf O O O O O Hf Hf Hf Hf O Hf O Hf O O O O O Hf O Mg Mg O O O Ba Mg Ba Ba O Mg O Ba O O O Ba Mg O O Ba Mg O", "tags": "100100001000001110111101111100100010100001000010111100110001100001110101211222212111111212221122221122111111212121212111212221212211222212121221111111111111111111111111", "positions_angstrom": [[4.64, 10.085, 11.695], [1.394, 6.51, 7.432], [8.62, 4.161, 5.175], [0.52, 6.724, 11.137], [8.257, 10.079, 8.715], [5.277, 7.773, 5.647], [3.845, 8.242, 6.215], [9.301, 0.424, 6.613], [5.271, 8.224, 10.175], [4.896, 7.31, 8.925], [1.675, 0.043, 8.801], [8.517, 4.153, 8.303], [9.757, 8.275, 7.346], [2.667, 0.768, 7.764], [8.503, 10.305, 10.295], [7.183, 2.395, 11.195], [3.189, 1.687, 12.18], [6.628, 7.547, 6.501], [4.212, 5.99, 9.582], [3.109, 0.082, 11.824], [3.859, 2.144, 9.719], [7.229, 7.059, 13.242], [4.367, 3.67, 6.218], [5.809, 9.02, 11.441], [9.895, 9.899, 10.892], [10.05, 5.418, 11.488], [8.47, 5.173, 11.158], [0.315, 7.696, 12.409], [2.022, 5.938, 6.05], [6.277, 7.185, 8.068], [10.473, 6.386, 14.696], [3.202, 4.806, 6.083], [3.911, 0.792, 6.753], [8.727, 9.536, 7.264], [6.403, 2.597, 9.747], [3.847, 7.892, 7.819], [10.146, 7.751, 13.914], [3.892, 2.138, 5.795], [4.679, 3.568, 7.807], [0.535, 7.675, 8.153], [0.061, 2.708, 6.344], [8.442, 1.392, 10.831], [7.195, 4.681, 5.845], [7.486, 8.92, 6.433], [1.434, 8.998, 8.397], [0.747, 5.16, 5.333], [10.466, 9.111, 14.728], [3.81, 9.864, 5.972], [0.09, 7.182, 9.651], [7.236, 9.686, 11.121], [6.878, 6.025, 14.407], [1.29, 2.707, 10.762], [7.202, 4.192, 7.383], [10.064, 4.243, 5.995], [7.597, 6.357, 11.806], [3.603, 5.715, 11.078], [5.148, 2.332, 8.736], [7.341, 6.294, 5.784], [0.371, 0.977, 8.599], [2.874, 2.67, 10.879], [2.188, 0.049, 10.392], [2.702, 7.331, 5.46], [9.688, 4.899, 7.446], [8.979, 2.593, 8.42], [5.714, 4.137, 5.367], [3.462, 4.106, 11.37], [4.523, 6.187, 12.265], [8.256, 5.061, 9.583], [9.943, 1.676, 7.468], [2.07, 6.282, 11.146], [5.21, 1.019, 7.749], [6.106, 8.229, 12.854], [9.94, 0.853, 24.825], [8.507, 7.967, 13.698], [9.914, 1.736, 20.989], [1.191, 3.246, 22.809], [2.944, 4.664, 23.29], [1.191, 2.001, 24.397], [8.197, 7.246, 24.4], [6.539, 5.691, 19.524], [6.443, 4.665, 23.29], [8.17, 2.761, 20.66], [1.005, 6.611, 19.662], [8.029, 8.454, 20.643], [4.71, 8.562, 16.327], [4.642, 8.448, 20.658], [6.499, 4.372, 21.203], [8.202, 8.495, 22.818], [6.903, 6.302, 17.603], [1.193, 5.774, 23.01], [9.944, 9.91, 23.303], [1.194, 8.496, 22.817], [9.988, 5.359, 19.341], [9.944, 9.139, 20.953], [9.947, 8.542, 24.779], [2.942, 8.544, 24.773], [8.192, 1.999, 24.395], [2.941, 3.296, 24.765], [0.925, 3.614, 15.908], [3.077, 9.162, 17.285], [9.942, 3.295, 24.77], [4.692, 0.526, 23.006], [1.646, 9.23, 18.804], [7.448, 9.157, 18.758], [6.226, 1.841, 20.749], [3.041, 7.232, 20.944], [3.126, 5.749, 19.535], [1.5, 5.597, 16.151], [4.694, 5.778, 23.002], [2.5, 5.073, 17.79], [6.44, 3.295, 24.761], [2.901, 4.462, 21.129], [2.94, 9.912, 23.299], [6.33, 0.421, 19.229], [2.947, 6.101, 24.818], [0.418, 3.461, 18.894], [8.194, 0.522, 23.011], [8.041, 4.148, 19.116], [1.998, 7.622, 16.52], [4.812, 4.401, 19.253], [2.942, 0.856, 24.821], [5.511, 1.736, 17.971], [1.19, 0.524, 23.012], [4.69, 3.252, 22.806], [6.442, 9.913, 23.298], [6.364, 7.211, 20.88], [6.444, 6.102, 24.817], [4.665, 9.592, 18.903], [8.198, 3.246, 22.809], [8.195, 5.775, 23.006], [1.001, 2.804, 20.727], [4.594, 3.058, 20.727], [4.691, 2.001, 24.391], [4.695, 7.248, 24.396], [9.943, 6.1, 24.822], [9.944, 4.661, 23.294], [9.985, 4.366, 21.159], [1.194, 7.247, 24.401], [6.403, 9.753, 21.125], [6.445, 8.544, 24.77], [2.974, 9.706, 21.228], [4.693, 8.5, 22.814], [6.44, 0.855, 24.819], [1.411, 8.502, 20.645], [9.944, 5.613, 17.291], [5.913, 8.021, 17.72], [9.908, 3.533, 17.061], [4.697, 6.978, 19.044], [8.041, 1.501, 18.978], [0.131, 1.272, 13.32], [8.391, 0.324, 13.639], [7.147, 2.8, 17.731], [0.814, 3.788, 13.38], [2.917, 2.425, 17.469], [2.891, 2.1, 20.151], [7.938, 5.458, 16.183], [6.384, 1.938, 12.476], [5.137, 4.087, 13.644], [2.817, 5.244, 14.711], [8.586, 6.714, 19.794], [2.34, 0.081, 16.141], [10.076, 8.48, 17.449], [1.293, 0.038, 14.417], [2.402, 9.792, 12.99], [7.973, 3.754, 11.737], [3.612, 7.723, 14.174], [0.293, 1.087, 11.339], [8.122, 3.502, 16.243]]}, "structure_after_r2SCAN": {"cell_angstrom": [10.5, 10.5, 30.0], "elements": "O O O Si O O Si O O Si Si Si O O Si Si O Si O Si O Si Si Si O O Si O Si O O O Si Si O O Si O O Si O O Si O O O O O O O O O O Si O Si Si O O Si O O O O O O O O Si O O O O O O O Hf Hf Hf Hf Hf Hf O Hf O Hf O O O O Hf O Hf O O O Hf O O Hf O O O O O O Hf Hf O O O O Hf Hf O O O O O O O O O O Hf O O O O O Hf Hf Hf Hf O Hf O Hf O O O O O Hf O Mg Mg O O O Ba Mg Ba Ba O Mg O Ba O O O Ba Mg O O Ba Mg O", "tags": "100100001000001110111101111100100010100001000010111100110001100001110101211222212111111212221122221122111111212121212111212221212211222212121221111111111111111111111111", "positions_angstrom": [[4.577, 10.183, 11.66], [1.394, 6.51, 7.432], [8.62, 4.161, 5.175], [0.498, 6.756, 11.115], [8.257, 10.079, 8.715], [5.277, 7.773, 5.647], [3.845, 8.242, 6.215], [9.301, 0.424, 6.613], [5.175, 8.304, 10.129], [4.896, 7.31, 8.925], [1.675, 0.043, 8.801], [8.517, 4.153, 8.303], [9.757, 8.275, 7.346], [2.667, 0.768, 7.764], [8.457, 10.29, 10.298], [7.171, 2.424, 11.162], [3.077, 1.728, 12.164], [6.628, 7.547, 6.501], [4.222, 5.991, 9.581], [3.036, 0.122, 11.821], [3.88, 2.116, 9.726], [7.066, 7.087, 13.114], [4.367, 3.67, 6.218], [5.712, 9.093, 11.4], [9.857, 9.875, 10.852], [9.992, 5.484, 11.467], [8.422, 5.201, 11.128], [0.278, 7.785, 12.328], [2.022, 5.938, 6.05], [6.277, 7.185, 8.068], [10.235, 6.436, 14.494], [3.202, 4.806, 6.083], [3.911, 0.792, 6.753], [8.727, 9.536, 7.264], [6.417, 2.638, 9.706], [3.847, 7.892, 7.819], [9.963, 7.831, 13.759], [3.892, 2.138, 5.795], [4.679, 3.568, 7.807], [0.535, 7.675, 8.153], [0.061, 2.708, 6.344], [8.401, 1.384, 10.808], [7.195, 4.681, 5.845], [7.486, 8.92, 6.433], [1.434, 8.998, 8.397], [0.747, 5.16, 5.333], [10.219, 9.181, 14.599], [3.81, 9.864, 5.972], [0.074, 7.165, 9.618], [7.156, 9.716, 11.089], [6.704, 6.086, 14.295], [1.253, 2.688, 10.614], [7.202, 4.192, 7.383], [10.064, 4.243, 5.995], [7.46, 6.345, 11.705], [3.577, 5.698, 11.06], [5.148, 2.332, 8.736], [7.341, 6.294, 5.784], [0.371, 0.977, 8.599], [2.826, 2.665, 10.816], [2.161, 0.054, 10.377], [2.702, 7.331, 5.46], [9.688, 4.899, 7.446], [8.979, 2.593, 8.42], [5.714, 4.137, 5.367], [3.388, 4.101, 11.3], [4.501, 6.114, 12.261], [8.234, 5.086, 9.55], [9.943, 1.676, 7.468], [2.053, 6.312, 11.14], [5.21, 1.019, 7.749], [5.939, 8.25, 12.773], [9.331, 0.874, 24.562], [8.346, 8.028, 13.474], [9.34, 1.754, 20.746], [0.582, 3.268, 22.547], [2.334, 4.685, 23.028], [0.582, 2.022, 24.134], [7.587, 7.267, 24.138], [5.952, 5.692, 19.289], [5.834, 4.686, 23.027], [7.595, 2.768, 20.418], [0.399, 6.642, 19.408], [7.432, 8.455, 20.384], [4.301, 8.688, 16.119], [4.046, 8.498, 20.415], [5.899, 4.376, 20.942], [7.593, 8.516, 22.555], [6.294, 6.231, 17.356], [0.583, 5.795, 22.747], [9.334, 9.931, 23.04], [0.585, 8.517, 22.554], [9.401, 5.361, 19.092], [9.347, 9.122, 20.651], [9.337, 8.563, 24.517], [2.333, 8.565, 24.51], [7.583, 2.02, 24.132], [2.331, 3.317, 24.503], [0.496, 3.654, 15.655], [2.636, 9.205, 17.109], [9.332, 3.316, 24.508], [4.082, 0.547, 22.744], [1.118, 9.209, 18.555], [6.883, 9.156, 18.472], [5.609, 1.87, 20.408], [2.452, 7.255, 20.722], [2.556, 5.793, 19.319], [1.133, 5.623, 15.914], [4.085, 5.799, 22.739], [1.914, 5.062, 17.628], [5.83, 3.316, 24.498], [2.291, 4.477, 20.873], [2.331, 9.933, 23.037], [5.78, 0.444, 18.917], [2.338, 6.122, 24.556], [-0.17, 3.47, 18.637], [7.585, 0.543, 22.748], [7.457, 4.154, 18.866], [1.64, 7.625, 16.297], [4.21, 4.428, 19.008], [2.332, 0.877, 24.559], [5.062, 1.716, 17.542], [0.581, 0.545, 22.75], [4.08, 3.273, 22.544], [5.832, 9.934, 23.036], [5.763, 7.221, 20.624], [5.834, 6.123, 24.555], [4.077, 9.681, 18.686], [7.589, 3.267, 22.546], [7.585, 5.796, 22.744], [0.42, 2.822, 20.47], [3.995, 3.09, 20.497], [4.081, 2.022, 24.128], [4.086, 7.269, 24.134], [9.334, 6.121, 24.56], [9.334, 4.682, 23.032], [9.377, 4.375, 20.89], [0.585, 7.268, 24.139], [5.826, 9.776, 20.845], [5.836, 8.565, 24.508], [2.372, 9.731, 20.964], [4.084, 8.521, 22.552], [5.83, 0.876, 24.557], [0.822, 8.509, 20.404], [9.392, 5.631, 17.028], [5.436, 8.001, 17.484], [9.469, 3.565, 16.772], [4.099, 7.05, 18.779], [7.516, 1.498, 18.743], [-0.03, 1.307, 13.179], [8.207, 0.428, 13.665], [6.694, 2.808, 17.482], [0.738, 3.758, 13.19], [2.473, 2.488, 17.249], [2.316, 2.122, 19.892], [7.535, 5.47, 16.063], [6.322, 1.995, 12.417], [5.048, 4.038, 13.729], [2.575, 5.183, 14.622], [7.99, 6.719, 19.515], [1.955, 0.184, 16.029], [9.611, 8.429, 17.268], [1.075, 0.068, 14.277], [2.321, 9.824, 12.968], [8.013, 3.75, 11.692], [3.403, 7.656, 14.056], [0.181, 1.109, 11.235], [7.656, 3.484, 15.973]]}, "run_times": ["melt and quench of 2 cells with the learned potential PET-MAD, 64 runs (168 atoms): 2,081 to 5,093 s each on 4 vCPUs (AMD EPYC, Intel Xeon).", "r²SCAN relaxation, 127 runs (168 atoms): 87 to 958 s each on 16 vCPUs (AMD EPYC, Intel Xeon).", "HSE06 single point, 4 runs (168 atoms): 447 to 773 s each on 16 vCPUs (AMD EPYC, Intel Xeon)."]}